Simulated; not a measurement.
{"formula": "CoIr3", "space_group": "I4/mmm", "property": "band gap", "method": {"name": "HSE06, without phonons or spin–orbit coupling", "program": "dft", "known_error": "In our tests HSE06 closed several narrow gaps, of up to 0.3 eV, and an optical one of 0.75 eV. A zero can also be false where the real crystal has a lower symmetry."}, "notes": ["The remaining notes are on the crystal's structure and ground state.", "r²SCAN puts the magnetic metals Cr, Fe and Co too low in energy beside many of their compounds, so one that has been made can seem unstable, most of all where that element is among its competing phases.", "A non-collinear magnetic order, of which none was calculated, may be lower.", "r²SCAN can give a metal moments that are too large, or that the real one lacks, and can choose the wrong order."], "caution": "The crystal's structure or ground state is in some doubt; see the notes after the results.", "structure": {"cell": {"a": 3.804, "c": 7.494}, "sites": [["Co", "2a", 0, 0, 0], ["Ir", "2b", 0, 0, 0.5], ["Ir", "4d", 0, 0.5, 0.25]], "relaxed_in": "r²SCAN", "starting_structure": "a calculated one from the Alexandria database"}, "values": {"band_gap_eV": 0.0}, "ground_state": {"method": "r²SCAN", "program": "dft", "energy_above_hull_meV_per_atom": 3, "band_gap_eV": 0.0, "band_gap_with_spin_orbit_eV": 0.0, "magnetic_order": "ferromagnetic"}, "notes_on_the_results": {"notes": ["Neither spin has a gap at the Fermi level in HSE06.", "HSE06's result is from a start with a U on the d or f orbitals (but none in the result), which ends 10 meV per atom below the usual start, with no atom moved.", "The remaining notes are on the crystal's structure and ground state.", "Learned potentials relaxed some other structures of this formula and put them higher, and DFT didn't calculate them, so one may still be lower."]}, "run_times": {"this_property": ["HSE06 single point with band energies, 2 runs (4 atoms, 245 k-points, bands at 11 k-points, spin-polarised): 35 to 36 min each on 16 vCPUs (AMD EPYC).", "HSE06 single point (4 atoms, 245 k-points, spin-polarised): 24 min on 16 vCPUs (AMD EPYC).", "Together these used 25 vCPU-hours."]}}